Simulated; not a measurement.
{"formula": "Ca3Mn2Cu2As4", "space_group": "P-3m1", "property": "magnetic ordering temperature, exchange couplings and magnons", "method": {"name": "r²SCAN linear response, with a classical Monte Carlo", "program": "The DFT code and UppASD 6.0.2", "known_error": "On insulators it came within a fifth of the measured ordering temperature for 10 of 16 in our first test, but within a quarter for only 3 of 11 in a second, where it gave 0.5 to 5 times the measured one."}, "notes": ["These values belong to the calculated collinear order, which may well not be the real one, and another order would have others.", "The spins are turned slightly, with all the electrons free to relax, and the energy is mapped on E = −Σ J e·e over pairs of unit vectors, so a positive J favours parallel spins.", "The response is on a k-mesh of 576 points, with 122 empty bands and a smearing of 0.1 eV.", "The model leaves out anisotropy, which can hold a collinear order against a small gain.", "The Curie–Weiss temperature is much rougher than an ordering temperature, and can have the wrong sign where couplings compete.", "A coupling's neighbours are the number of such pairs that an atom of its first site has, on average.", "With the same couplings, quantum spins S would have mean-field and Curie–Weiss temperatures (S + 1)/S times as large as these classical ones.", "For Cr, Mn, Fe and Ni, r²SCAN's couplings are about 1.1 to 1.7 times too strong (judging by Alaei et al., arXiv:2504.15764). Classical spins order too low, which partly hides that in the temperature.", "The remaining notes are on the crystal's structure and ground state.", "A non-collinear magnetic order, of which none was calculated, may be lower.", "r²SCAN can choose the wrong magnetic order, or give one to a crystal that really has none."], "caution": "Some of these results are doubtful; see the notes after them.", "values": {"neel_temperature_K": null, "mean_field_temperature_K": null, "curie_weiss_temperature_K": -1710, "model_keeps_the_order": false, "magnon_bandwidth_meV": null, "mean_spins_with_what_they_induce_μB": {"Mn": 4.62}, "chief_couplings": [{"pair": "Mn–Mn", "distance_Å": 2.93, "neighbours": 3, "spins": "opposed", "J_meV": -88.3}, {"pair": "Mn–Mn", "distance_Å": 4.18, "neighbours": 6, "spins": "parallel", "J_meV": -26.9}, {"pair": "Mn–Mn", "distance_Å": 5.1, "neighbours": 3, "spins": "opposed", "J_meV": -6.3}]}, "structure": {"cell": {"a": 4.181, "c": 14.942}, "sites": [["Ca", "1a", 0, 0, 0], ["Ca", "2c", 0, 0, 0.2652], ["Mn", "2d", "1/3", "2/3", 0.4447], ["Cu", "2d", "1/3", "2/3", 0.8662], ["As", "2d", "1/3", "2/3", 0.1324], ["As", "2d", "1/3", "2/3", 0.6134]], "relaxed_in": "r²SCAN", "starting_structure": "a calculated one from the Alexandria database"}, "ground_state": {"method": "r²SCAN", "program": "dft", "energy_above_hull_meV_per_atom": 1, "magnetic_order": "antiferromagnetic"}, "notes_on_the_results": {"notes": ["In this calculation it has a gap of only 0.06 eV. That is judged on a k-mesh, between whose points so narrow a gap may close.", "All of one atom's couplings add up to: Mn +128 meV. In such a sum each counts as positive where it favours this order. The model fades them out between 7 and 14 Å, and each sum is of the faded ones, though the chief couplings are given whole. In the model, parallel spins lie 285 meV per spin above this order, with the structure held.", "Cooled in UppASD, the model ends in a spiral or canted state, 10 meV per spin below this order. That gain is 13.6% of the cooled state's energy. In that state the Mn–Mn pairs at 2.93 Å that are opposed in this order have a mean cosine of −0.62, and the Mn–Mn pairs at 4.18 Å that are parallel in this order have a mean cosine of +0.08.", "In a classical Monte Carlo (UppASD) the cooled state orders at 41 K, against 572 K in mean field. Since that state isn't the collinear order that was calculated, neither of its temperatures is given as a value. Couplings from small turns may not hold so far from the calculated order, so they suggest only that turning some spins would lower it. In one direction its order has next to no stiffness, since its layers or chains are hardly coupled or since couplings cancel, and a lone layer or chain of such spins never quite orders. So the Monte Carlo's figure is only an estimate: the temperature at which the order spreads across the finite sample that was simulated, or across one of its layers. Whether and where the real crystal orders would depend on its anisotropy and on quantum fluctuations, which are left out.", "The remaining notes are on the crystal's structure and ground state.", "Calculated moments can open a gap as narrow as this crystal's in one that is really a metal, as r²SCAN's do in TaSe₂, though a real gap may also be wider."]}, "run_times": {"this_property": ["r²SCAN single point (11 atoms, 98 k-points, spin-polarised, light settings): 18 s on 4 vCPUs (AMD EPYC).", "r²SCAN single point with exchange couplings (11 atoms, 576 k-points, spin-polarised): 17 min on 16 vCPUs (AMD EPYC).", "UppASD, classical Heisenberg Monte Carlo temperature scan with the model's ground state (2 spins and 81 couplings per cell, supercells of some thousands of spins): 42 s on 16 vCPUs (AMD EPYC).", "Together these used 4.8 vCPU-hours."]}}